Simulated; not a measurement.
{"fragment": "MoBr3", "formula": "MoBr3", "face": "Mo(110)", "about": "Part of a network of reactions for the thermal atomic layer deposition of Mo on itself. The slab was cut from the crystal at rev-vdW-DF2's lattice (a = 3.149 Å), and is 6.7 Å thick, with its lowest 50% of atoms held. In rev-vdW-DF2's tests of this slab with Cl, CO and an adatom, a finer k-mesh than the energies' moved an energy of adsorption by up to 0.03 eV (1.5%), a wider cell (where the site was the same) by 0.02 eV (0.8%), and more held layers by 0.02 eV (0.9%), where the percentages are of those energies' mean size. ", "method": "Plane-wave PAW DFT. rev-vdW-DF2 made the structures and vibrations, from starts that learned potentials proposed, and r²SCAN+rVV10, optB88-vdW and RPBE are single points on those structures. optB88-vdW is close kin to rev-vdW-DF2, so their agreement shows little, and RPBE has no dispersion, so it binds large fragments too weakly. A star marks what is adsorbed. Each fragment is alone in its cell on a clean face, where a film that grows is crowded and rough. Energies are electronic, with no zero-point energy unless they say so. The slab is Mo64, with its lowest 32 atoms held, in a cell of 1.12 nm² by 25 Å, with a dipole correction. Its k-mesh is 2×2 shifted for structures and 3×3 for energies, which are extrapolated from a Gaussian smearing of 0.2 eV. Each energy had a search for lower electronic states. rev-vdW-DF2's also tested for a magnet, and the other methods have spin only where it found one. Free molecules and solids were relaxed in rev-vdW-DF2 too, in cells and meshes of their own, and each method has one cutoff for them and the slab. Atoms count as bonded within 1.22 times the sum of their covalent radii plus 0.1 Å, and hollows of different stacking aren't told apart. Wavenumbers are with the slab held still, so by the reduced mass the stretch of a bond to one of its atoms is too low, by up to about half where that atom is much the lighter.", "search": "The learned potential PET-MAD relaxed 112 starts, which were made by docking it at random sites. It then tried 64 changes to the lowest. Another learned potential relaxed 144 more starts. DFT relaxed 7 of the proposed structures.", "known_errors": ["Against 9 binding energies of H, O and small molecules on Ru, Rh and Ir, derived from measurements, the mean absolute error was 0.33 eV (29% of the mean size) in rev-vdW-DF2, 0.49 (43%) in r²SCAN+rVV10, 0.33 (29%) in optB88-vdW and 0.29 (25%) in RPBE. In rev-vdW-DF2, all of them were too strong. RPBE's error is mostly that of NH₃ and two alkanes, which it binds too weakly or not at all. In rev-vdW-DF2, 7 differences between them of over 0.2 eV (0.61 on average) were 25% off, and 100% had the right sign. So rev-vdW-DF2 missed our pass mark (0.2 eV and 25%, with differences under 50% off and 85% right in sign). Trends between faces are barely tested. No measured case had a halogen, a precursor or a large ligand, or was on Mo or a compound.", "In all 26 whole reactions that were checked against tabulated enthalpies (of metal halides, carbonyls and RuO₄), all four methods put the way from the gaseous precursor to the film too far uphill, by a mean 1.6 to 1.9 eV a molecule (47% to 57% of the mean size). Their spread doesn't show this error, and how it's shared among the steps is unknown.", "A random 75 early fragments were searched again, about three times as hard and from another seed. In rev-vdW-DF2 that found a state over 0.1 eV lower (3% of a mean formation energy) in 6 of them, by at most 0.8 eV. The larger ones among them had had about 50 to 65 starts on PET-MAD, where later ones have 112."], "first_starts_that_became_something_else_on_PET-MAD": {"MoBr2* + Br*": 76, "MoBr* + 2 Br*": 15, "Mo* + 3 Br*": 9}, "doubts": ["Some of these results are doubtful; see the notes after them."], "notes_on_the_results": {"doubts": ["It has a pose in rev-vdW-DF2 that counts as broken, though its Mo–Br distance is only 3.40 Å, so whether it stays whole depends on where a bond is taken to end."]}, "run_times": ["a search for a fragment's poses with the learned potential PET-MAD (68 atoms): 352 s on 16 vCPUs (AMD EPYC).", "relaxations with a learned potential, and not DFT (68 atoms): 17 s on one shared H100.", "rev-vdW-DF2 relaxation of a slab, 8 runs (64 to 68 atoms): 29 to 503 s each on 16 vCPUs (AMD EPYC, Intel Xeon).", "rev-vdW-DF2 single point on a slab, with a search for lower electronic states, 2 runs (64 atoms): 20 to 281 s each on 16 vCPUs (AMD EPYC).", "r²SCAN+rVV10 single point on a slab, with a search for lower electronic states (64 atoms): 166 s on 16 vCPUs (AMD EPYC).", "optB88-vdW single point on a slab, with a search for lower electronic states (64 atoms): 41 s on 16 vCPUs (AMD EPYC).", "RPBE single point on a slab, with a search for lower electronic states (64 atoms): 45 s on 16 vCPUs (AMD EPYC)."]}